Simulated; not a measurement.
{"formula": "VO2", "space_group": "C2/m", "property": "barrier to an ion's migration", "of": {"ion": "O", "charge": -2, "mechanism": "vacancy", "path": "the easiest"}, "method": {"name": "r²SCAN+U (U = 1 eV on V) in a supercell, on paths from nudged elastic bands in the learned potential PET-OMat", "program": "The DFT code, with UPET 0.3.1 and ASE 3.30 for the paths", "known_error": "For doubly charged ions in magnets we have compared only two barriers with measurements, and r²SCAN+U was within the measured range for Co in CoO, and 0.4 eV above it for Ni in NiO, where half of that came from a saddle that ended in a higher electronic state."}, "notes": ["Those differ slightly, which adds to the error of any difference between the runs, and can by itself fail a check.", "The search ran in the learned potential PET-OMat, in a supercell of 72 atoms that repeats every 8.9 Å, with the crystal's lattice held. The vacancy is made by removing O²⁻, against a uniform background charge.", "The remaining notes are on the crystal's structure and ground state.", "A real form can lie above another if it is made at high pressure or temperature. DFT can also misrank two forms, as r²SCAN puts rutile above anatase, and hcp Co above bcc.", "r²SCAN+U can choose the wrong magnetic order, or give one to a crystal that really has none.", "A U can give moments to a compound with one d electron that really has none, as it does the metal SrVO₃, and VO₂, whose ions really pair."], "caution": "The crystal's structure or ground state is in some doubt; see the notes after the results.", "structure": {"cell": {"a": 8.878, "b": 5.993, "c": 4.458, "beta": 90.48}, "sites": [["V", "4g", 0, 0.2396, 0], ["V", "4i", 0.2582, 0, 0.4866], ["O", "4i", 0.0972, 0, 0.7979], ["O", "4i", 0.3956, 0, 0.1997], ["O", "8j", 0.149, 0.2561, 0.2984]], "relaxed_in": "r²SCAN+U (U = 1 eV on V)", "starting_structure": "a calculated one from the Materials Project"}, "values": {"barrier_eV": null}, "ground_state": {"method": "r²SCAN+U", "program": "dft", "energy_above_hull_meV_per_atom": 9, "magnetic_order": "ferromagnetic", "kind_of_order_is_decided_in_this_method": false}, "notes_on_the_results": {"notes": ["No barrier is given, since with the charge of O as a simple ion, the saddle's supercell has a filled level that is no lower than the bottom of the crystal's conduction band, so the vacancy wouldn't keep that charge in r²SCAN+U.", "As the potential relaxes it in this supercell, without DFT, the vacancy is lowest at O1. It is 0.01 eV higher at O2 and 0.11 eV higher at O3. In r²SCAN+U, O1 is the lowest, and O2 is 0.04 eV higher and O3 is 0.19 eV higher.", "Energies are counted from the vacancy's lowest form, and the potential's values, in the same supercell, are in brackets. Those values and all of the potential's other figures below come from structures that the potential relaxed and DFT didn't. The vacancy's hops calculated in r²SCAN+U are one from O1 to O1, of 2.51 Å along [1 0 −2], with its saddle at 0.20 eV (1.17); one from O2 to O2, of 2.58 Å along [1 0 −2], at 0.21 eV (1.17); one from O1 to O3, of 2.70 Å along ⟨221⟩, at 0.75 eV (1.16); one from O2 to O3, of 2.71 Å along ⟨2 2 −1⟩, at 0.88 eV (1.21); one from O1 to O3, of 2.74 Å, at 0.90 eV (1.20); one from O2 to O3, of 2.72 Å along ⟨221⟩, at 0.93 eV (1.15).", "The potential's own energies, on structures that it relaxed and DFT didn't, give 1.16 eV in this supercell. DFT has no energy for the saddle that limits the path, so none of its figures counts as a value.", "In the supercell the potential has 1.16 eV for the saddle that limits its own easiest path, and on the same structures, with no atom moved, a second potential, MACE-MPA-0, has 0.90 eV.", "The remaining notes are on the crystal's structure and ground state.", "The crystal lies 9 meV per atom above another structure of this formula, one from our own calculations in space group P2_1/c.", "The magnetic order is undecided, since the lowest states are too close to rank with confidence.", "The gap depends on the order: in r²SCAN+U and on the same k-points, another state, with opposed spins and no net moment, has a gap that is 0.49 eV wider."]}, "run_times": {"this_property": ["The learned potential PET-OMat, relaxations and nudged elastic bands for a vacancy's hops, then single points of the smaller cell in MACE-MPA-0 (71 atoms, at least 11 paths, minima and saddles relaxed again with 287 atoms): 4.7 min on 16 vCPUs (AMD EPYC).", "The learned potential PET-OMat, finite-difference Hessian to precondition DFT's steps, 9 runs (71 atoms): 45 to 71 s each on 4 vCPUs (AMD EPYC), summing to 9.0 min.", "r²SCAN+U single point, 40 runs (71 atoms, 6 k-points, spin-polarised, charged cell): 27 s to 1.7 min each on 16 vCPUs, summing to 30 min.", "r²SCAN+U single point (71 atoms, 6 k-points, spin-polarised, charged cell): 85 s on 16 vCPUs (AMD EPYC).", "Together these used 10 vCPU-hours."]}}